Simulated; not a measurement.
{"material": "amorphous Ti₀.₈Sc₀.₂O₁.₉ on InAs", "family": "amorphous insulators on silicon, germanium and other cubic channels", "design": {"channel": "InAs", "host": "Ti", "guest": "Sc", "share": 0.2, "nitrogen": 0}, "what": "one periodic stack of amorphous Ti₀.₈Sc₀.₂O₁.₉ and InAs(001), with two interfaces", "formula": "In48Sc10Ti40As40O107", "method": "A stack is periodic, with two abrupt interfaces on InAs(001), and has no native oxide, interlayer, hydrogen or fixed charge. Both of the channel's faces end in In. The insulator has just enough extra anions to take the electrons of the faces' cut bonds. The insulator was melted and quenched between the faces by the learned potential PET-MAD, with every mass set to 25 u, under restraints that keep the channel whole, its back bonds free of anions, the anions apart and the film unpolarised. Then r²SCAN relaxed it for up to about eight steps at one k-point, with the channel's inner planes held, and lined up the two sides by the potentials at their atoms. The insulator's edges are medians over 6 cells of the glass alone, which PET-MAD quenched and r²SCAN relaxed. They are from PBE0 with 1/ε∞ of exact exchange, in one snapshot of PET-MAD's zero-point and 300 K vibrations. The channel's edges are HSE06's at r²SCAN's lattice, with the valence edge raised as spin–orbit coupling raises r²SCAN's. The code is our DFT code, but for the channel's lattice and spin–orbit shift and the glass's ε∞, which are VASP's.", "check_against_measurements": {"summary": "This method failed its check, against internal photoemission from one group on 12 channels and photoemission from seven groups on silicon. Between channels, a change in the insulator's conduction edge over the channel's valence edge was 0.68 eV off (root mean square), where 0.5 was allowed and predicting no change gives 0.70. A change of insulator was 0.69 eV off for electrons, against 0.64, and 0.87 for holes, against 0.92. Without silica, both were about twice as far off as predicting no change. Against internal photoemission, the conduction edges of insulators other than silica lay 0.5 eV too low on silicon, on average, and 0.5 eV too high on germanium. Barriers for holes were 0.7 eV too high on average, and Al₂O₃'s and HfO₂'s on silicon 0.9 to 2.3 eV too high. Nine of the alloy channels weren't compared, SiGe among them. The channel's gap, which the barrier for electrons subtracts, is unchecked, as are the density, the permittivity and the bonds.", "properties": {}}, "caveats": ["The potential feels no long-range field, and it sets where the ions near the interface end up, and so the interface's dipole. Melting eight pairs again in r²SCAN moved their mean barriers by up to 0.7 eV, and the standard errors leave that out.", "A stack has a gap if r²SCAN gives it over 0.3 eV at its one k-point. The others are averaged in, and the mean is unsound if they are the majority.", "By our own rule, a cell is partly crystallised if its cations' strongest Bragg peak is over half a perfect crystal's. Glassy ones have 0.15 to 0.4 of it, and some lie between.", "The hybrid's gaps of these glasses can miss those of real films by about 2 eV either way. Silica's is 9.9 eV against a measured 8.9 (Afanas'ev and Stesmans, 2000)."], "this_stack": {"electron_barrier_ev": 2.122, "hole_barrier_ev": 2.414, "r2scan_gap_at_one_k_point_ev": 1.269}, "mean_of_all_stacks": {"electron_barrier_ev": 2.13, "hole_barrier_ev": 2.405, "percent_with_a_gap": 100.0}, "partly_crystallised": false, "strongest_bragg_peak_of_the_cations": 0.26, "mean_atom_of_the_channel_faces": {"bonds_to_insulator_anions": 2.25, "bonds_to_insulator_cations": 0.188, "bonds_along_the_face": 0.0, "share_with_under_four_bonds": 0.0}, "largest_force_left_ev_angstrom": 0.204, "quench_ps": 13.8, "structure_from_learned_potential": {"lattice_angstrom": [[12.219, 0.0, 0.0], [0.0, 12.219, 0.0], [0.0, 0.0, 31.324]], "sites_fractional": [["In", 0.0426, 0.0523, 0.4969], ["In", 0.2708, 0.2597, 0.494], ["In", 0.985, 0.466, 0.5007], ["In", 0.2685, 0.7683, 0.4794], ["In", 0.5402, 0.0399, 0.4866], ["In", 0.7887, 0.2238, 0.4955], ["In", 0.5, 0.4843, 0.476], ["In", 0.7305, 0.7233, 0.4787], ["As", 0.1308, 0.3777, 0.446], ["As", 0.3839, 0.1315, 0.4409], ["As", 0.1232, 0.8886, 0.4418], ["As", 0.3793, 0.6251, 0.4347], ["As", 0.6455, 0.3561, 0.4408], ["As", 0.898, 0.1208, 0.4374], ["As", 0.6283, 0.8814, 0.439], ["As", 0.8869, 0.6112, 0.4432], ["In", 0.0089, 0.2586, 0.3904], ["In", 0.2531, 0.0026, 0.3912], ["In", 0.0032, 0.7522, 0.3928], ["In", 0.2469, 0.4997, 0.3904], ["In", 0.5066, 0.2545, 0.3902], ["In", 0.7574, 0.0025, 0.3899], ["In", 0.5041, 0.7547, 0.3887], ["In", 0.7511, 0.4973, 0.3918], ["As", 0.125, 0.125, 0.3413], ["As", 0.375, 0.375, 0.3413], ["As", 0.125, 0.625, 0.3413], ["As", 0.375, 0.875, 0.3413], ["As", 0.625, 0.125, 0.3413], ["As", 0.875, 0.375, 0.3413], ["As", 0.625, 0.625, 0.3413], ["As", 0.875, 0.875, 0.3413], ["In", 0.0, 0.0, 0.2926], ["In", 0.25, 0.25, 0.2926], ["In", 0.0, 0.5, 0.2926], ["In", 0.25, 0.75, 0.2926], ["In", 0.5, 0.0, 0.2926], ["In", 0.75, 0.25, 0.2926], ["In", 0.5, 0.5, 0.2926], ["In", 0.75, 0.75, 0.2926], ["As", 0.125, 0.375, 0.2438], ["As", 0.375, 0.125, 0.2438], ["As", 0.125, 0.875, 0.2438], ["As", 0.375, 0.625, 0.2438], ["As", 0.625, 0.375, 0.2438], ["As", 0.875, 0.125, 0.2438], ["As", 0.625, 0.875, 0.2438], ["As", 0.875, 0.625, 0.2438], ["In", 0.0, 0.25, 0.195], ["In", 0.25, 0.0, 0.195], ["In", 0.0, 0.75, 0.195], ["In", 0.25, 0.5, 0.195], ["In", 0.5, 0.25, 0.195], ["In", 0.75, 0.0, 0.195], ["In", 0.5, 0.75, 0.195], ["In", 0.75, 0.5, 0.195], ["As", 0.125, 0.125, 0.1463], ["As", 0.375, 0.375, 0.1463], ["As", 0.125, 0.625, 0.1463], ["As", 0.375, 0.875, 0.1463], ["As", 0.625, 0.125, 0.1463], ["As", 0.875, 0.375, 0.1463], ["As", 0.625, 0.625, 0.1463], ["As", 0.875, 0.875, 0.1463], ["In", 0.0018, 0.9955, 0.0965], ["In", 0.2601, 0.2445, 0.0965], ["In", 0.9965, 0.5028, 0.0968], ["In", 0.2474, 0.7535, 0.0957], ["In", 0.4934, 0.0044, 0.0978], ["In", 0.7576, 0.246, 0.0973], ["In", 0.5032, 0.4931, 0.0972], ["In", 0.7532, 0.7505, 0.0965], ["As", 0.1289, 0.3782, 0.0505], ["As", 0.3782, 0.1214, 0.0453], ["As", 0.1318, 0.8839, 0.042], ["As", 0.3627, 0.6097, 0.0498], ["As", 0.6414, 0.3785, 0.0478], ["As", 0.8719, 0.1137, 0.0476], ["As", 0.6206, 0.8766, 0.0504], ["As", 0.8753, 0.6277, 0.0446], ["In", 0.041, 0.2144, 0.0101], ["In", 0.2514, 0.9991, 0.9815], ["In", 0.0013, 0.7536, 0.9965], ["In", 0.218, 0.5165, 0.9951], ["In", 0.5306, 0.2413, 0.0], ["In", 0.7196, 0.0107, 0.9959], ["In", 0.5149, 0.721, 0.0122], ["In", 0.7492, 0.5075, 0.9919], ["O", 0.7705, 0.1741, 0.6045], ["O", 0.8419, 0.0464, 0.6621], ["Ti", 0.9548, 0.2612, 0.581], ["O", 0.8351, 0.9087, 0.9688], ["O", 0.6238, 0.6181, 0.9756], ["Ti", 0.9468, 0.4767, 0.7834], ["Ti", 0.4898, 0.6766, 0.6084], ["Sc", 0.328, 0.5138, 0.8944], ["O", 0.5432, 0.7733, 0.8834], ["O", 0.5946, 0.1021, 0.9649], ["O", 0.6226, 0.5936, 0.8054], ["Ti", 0.4591, 0.1022, 0.9246], ["Ti", 0.1827, 0.3948, 0.7197], ["Sc", 0.6104, 0.1152, 0.5819], ["Ti", 0.9919, 0.9885, 0.6746], ["O", 0.5003, 0.0146, 0.5507], ["O", 0.1246, 0.4763, 0.7655], ["Ti", 0.9631, 0.7588, 0.8278], ["O", 0.2538, 0.4266, 0.9408], ["O", 0.9135, 0.2487, 0.7024], ["Ti", 0.3285, 0.0396, 0.8363], ["O", 0.4144, 0.9364, 0.8567], ["Ti", 0.9803, 0.7415, 0.7327], ["O", 0.9355, 0.0519, 0.9133], ["O", 0.0028, 0.1361, 0.61], ["O", 0.9813, 0.8531, 0.6922], ["Ti", 0.5925, 0.2584, 0.7012], ["Sc", 0.2399, 0.8651, 0.6441], ["O", 0.0851, 0.3319, 0.5826], ["O", 0.3757, 0.3529, 0.8772], ["Sc", 0.7574, 0.6902, 0.6695], ["O", 0.9107, 0.4807, 0.7275], ["O", 0.1848, 0.2902, 0.8252], ["O", 0.1658, 0.1493, 0.5262], ["O", 0.6196, 0.4239, 0.5592], ["O", 0.2853, 0.7862, 0.6961], ["Ti", 0.6689, 0.4806, 0.7053], ["Ti", 0.375, 0.1743, 0.7504], ["Ti", 0.9626, 0.1979, 0.9137], ["O", 0.9744, 0.8924, 0.8532], ["O", 0.0107, 0.0507, 0.7298], ["Ti", 0.2314, 0.6701, 0.7231], ["O", 0.593, 0.0278, 0.6381], ["Ti", 0.3117, 0.3491, 0.8192], ["O", 0.0965, 0.2411, 0.893], ["O", 0.454, 0.727, 0.951], ["Ti", 0.1507, 0.7357, 0.9156], ["O", 0.3219, 0.3257, 0.7601], ["Ti", 0.1451, 0.5832, 0.813], ["O", 0.4158, 0.3941, 0.6212], ["Ti", 0.9156, 0.4442, 0.6711], ["O", 0.842, 0.7251, 0.6151], ["Ti", 0.0046, 0.1994, 0.7472], ["O", 0.0809, 0.684, 0.8585], ["Ti", 0.8059, 0.2129, 0.665], ["O", 0.6246, 0.5928, 0.4996], ["O", 0.0392, 0.5351, 0.5592], ["O", 0.4049, 0.972, 0.947], ["O", 0.3966, 0.2075, 0.9549], ["O", 0.8943, 0.3347, 0.6273], ["O", 0.5253, 0.4223, 0.6985], ["O", 0.337, 0.1478, 0.697], ["Ti", 0.4788, 0.3723, 0.568], ["O", 0.2739, 0.193, 0.6085], ["O", 0.4941, 0.5259, 0.8984], ["O", 0.5673, 0.3488, 0.9461], ["O", 0.3748, 0.8596, 0.5159], ["O", 0.7827, 0.5237, 0.6658], ["O", 0.712, 0.3344, 0.6756], ["O", 0.2202, 0.8621, 0.9302], ["Ti", 0.6667, 0.459, 0.8114], ["Ti", 0.8582, 0.0477, 0.5924], ["O", 0.4043, 0.0238, 0.7759], ["Ti", 0.4141, 0.901, 0.5672], ["O", 0.0903, 0.6664, 0.7065], ["O", 0.0934, 0.9505, 0.549], ["O", 0.2908, 0.353, 0.678], ["Ti", 0.686, 0.7818, 0.861], ["O", 0.6431, 0.652, 0.613], ["Sc", 0.3867, 0.8292, 0.9079], ["O", 0.939, 0.9248, 0.611], ["O", 0.482, 0.5829, 0.5661], ["O", 0.6577, 0.1373, 0.5178], ["O", 0.84, 0.4839, 0.9399], ["O", 0.9046, 0.1137, 0.541], ["O", 0.6818, 0.4128, 0.8719], ["Ti", 0.6546, 0.5685, 0.5568], ["O", 0.1973, 0.9924, 0.8214], ["O", 0.5402, 0.824, 0.5917], ["O", 0.289, 0.5329, 0.7109], ["O", 0.8207, 0.4905, 0.8163], ["O", 0.5132, 0.2191, 0.6584], ["O", 0.3938, 0.3795, 0.517], ["O", 0.1298, 0.9869, 0.6486], ["Ti", 0.8939, 0.9099, 0.916], ["O", 0.1321, 0.2557, 0.7317], ["O", 0.9588, 0.3243, 0.7827], ["O", 0.2213, 0.6798, 0.7822], ["O", 0.3452, 0.7545, 0.6004], ["Sc", 0.7011, 0.7071, 0.7711], ["O", 0.9635, 0.7418, 0.5454], ["O", 0.9005, 0.329, 0.5278], ["O", 0.7614, 0.8856, 0.8873], ["O", 0.9973, 0.7972, 0.9312], ["O", 0.9711, 0.5483, 0.6317], ["Ti", 0.5694, 0.6474, 0.9196], ["O", 0.62, 0.8306, 0.8023], ["Ti", 0.0277, 0.8429, 0.5779], ["O", 0.2653, 0.4982, 0.8336], ["O", 0.1324, 0.7635, 0.6091], ["O", 0.6462, 0.6261, 0.7158], ["Ti", 0.3594, 0.2406, 0.6484], ["O", 0.3218, 0.1174, 0.8899], ["O", 0.689, 0.4103, 0.7548], ["Ti", 0.3993, 0.4748, 0.6725], ["Ti", 0.5419, 0.3666, 0.8927], ["Sc", 0.0453, 0.9883, 0.8056], ["Sc", 0.2516, 0.2498, 0.922], ["O", 0.0819, 0.4195, 0.6727], ["Ti", 0.0344, 0.2977, 0.8368], ["Ti", 0.0951, 0.4621, 0.6113], ["O", 0.2178, 0.6669, 0.5283], ["O", 0.5182, 0.2123, 0.7515], ["Ti", 0.2309, 0.665, 0.5828], ["O", 0.7169, 0.7507, 0.5434], ["O", 0.0086, 0.8365, 0.7777], ["Ti", 0.5358, 0.2036, 0.8211], ["O", 0.0255, 0.4515, 0.8413], ["O", 0.7052, 0.6578, 0.8935], ["O", 0.2819, 0.6781, 0.896], ["O", 0.0137, 0.1475, 0.8067], ["O", 0.9958, 0.6323, 0.7866], ["O", 0.8992, 0.2848, 0.8717], ["O", 0.9355, 0.2607, 0.9623], ["Ti", 0.6985, 0.819, 0.593], ["O", 0.4425, 0.6088, 0.6567], ["O", 0.499, 0.2335, 0.574], ["O", 0.8132, 0.7367, 0.8221], ["O", 0.7379, 0.9617, 0.5777], ["O", 0.6968, 0.1455, 0.7007], ["O", 0.3832, 0.1925, 0.8169], ["O", 0.8339, 0.7176, 0.7278], ["O", 0.6126, 0.0757, 0.8083], ["O", 0.1335, 0.6501, 0.9654], ["O", 0.6034, 0.9543, 0.7289], ["Ti", 0.5504, 0.9608, 0.7818], ["Sc", 0.1687, 0.081, 0.5903], ["Ti", 0.9124, 0.6258, 0.5806], ["O", 0.5462, 0.3524, 0.8191], ["Ti", 0.6793, 0.9885, 0.678], ["O", 0.3024, 0.9658, 0.5983], ["O", 0.7052, 0.8457, 0.6576], ["O", 0.2256, 0.5314, 0.6101], ["Sc", 0.8437, 0.4432, 0.8824], ["O", 0.1681, 0.1495, 0.969], ["O", 0.5397, 0.197, 0.88], ["O", 0.8077, 0.5488, 0.5553]]}, "structure_after_r2scan": {"lattice_angstrom": [[12.219, 0.0, 0.0], [0.0, 12.219, 0.0], [0.0, 0.0, 31.324]], "sites_fractional": [["In", 0.0325, 0.0536, 0.4954], ["In", 0.2605, 0.259, 0.4925], ["In", 0.974, 0.4695, 0.4997], ["In", 0.2633, 0.7655, 0.4785], ["In", 0.5349, 0.0377, 0.485], ["In", 0.7801, 0.2264, 0.4941], ["In", 0.4943, 0.4833, 0.4778], ["In", 0.7258, 0.7234, 0.4811], ["As", 0.1238, 0.3799, 0.4458], ["As", 0.3781, 0.1313, 0.4407], ["As", 0.119, 0.8886, 0.4418], ["As", 0.3764, 0.6231, 0.4349], ["As", 0.6397, 0.3575, 0.4415], ["As", 0.8915, 0.1219, 0.4363], ["As", 0.6263, 0.8801, 0.4391], ["As", 0.8812, 0.6135, 0.4434], ["In", 0.0076, 0.2575, 0.3904], ["In", 0.251, 0.0007, 0.3913], ["In", 0.0021, 0.7516, 0.3929], ["In", 0.2449, 0.4977, 0.3905], ["In", 0.5039, 0.2526, 0.3905], ["In", 0.7546, 0.0005, 0.3898], ["In", 0.5025, 0.753, 0.3891], ["In", 0.7485, 0.4964, 0.392], ["As", 0.125, 0.125, 0.3413], ["As", 0.375, 0.375, 0.3413], ["As", 0.125, 0.625, 0.3413], ["As", 0.375, 0.875, 0.3413], ["As", 0.625, 0.125, 0.3413], ["As", 0.875, 0.375, 0.3413], ["As", 0.625, 0.625, 0.3413], ["As", 0.875, 0.875, 0.3413], ["In", 0.0, 0.0, 0.2926], ["In", 0.25, 0.25, 0.2926], ["In", 0.0, 0.5, 0.2926], ["In", 0.25, 0.75, 0.2926], ["In", 0.5, 0.0, 0.2926], ["In", 0.75, 0.25, 0.2926], ["In", 0.5, 0.5, 0.2926], ["In", 0.75, 0.75, 0.2926], ["As", 0.125, 0.375, 0.2438], ["As", 0.375, 0.125, 0.2438], ["As", 0.125, 0.875, 0.2438], ["As", 0.375, 0.625, 0.2438], ["As", 0.625, 0.375, 0.2438], ["As", 0.875, 0.125, 0.2438], ["As", 0.625, 0.875, 0.2438], ["As", 0.875, 0.625, 0.2438], ["In", 0.0, 0.25, 0.195], ["In", 0.25, 0.0, 0.195], ["In", 0.0, 0.75, 0.195], ["In", 0.25, 0.5, 0.195], ["In", 0.5, 0.25, 0.195], ["In", 0.75, 0.0, 0.195], ["In", 0.5, 0.75, 0.195], ["In", 0.75, 0.5, 0.195], ["As", 0.125, 0.125, 0.1463], ["As", 0.375, 0.375, 0.1463], ["As", 0.125, 0.625, 0.1463], ["As", 0.375, 0.875, 0.1463], ["As", 0.625, 0.125, 0.1463], ["As", 0.875, 0.375, 0.1463], ["As", 0.625, 0.625, 0.1463], ["As", 0.875, 0.875, 0.1463], ["In", 0.9983, 0.9971, 0.096], ["In", 0.2527, 0.2523, 0.0975], ["In", 0.9913, 0.508, 0.0974], ["In", 0.2452, 0.7549, 0.0954], ["In", 0.4937, 0.0043, 0.0982], ["In", 0.7514, 0.2503, 0.0957], ["In", 0.5016, 0.4924, 0.0958], ["In", 0.7502, 0.7526, 0.0963], ["As", 0.1189, 0.3804, 0.0516], ["As", 0.3833, 0.1364, 0.0492], ["As", 0.1251, 0.8848, 0.0425], ["As", 0.3544, 0.6061, 0.0498], ["As", 0.6311, 0.3741, 0.043], ["As", 0.8593, 0.1097, 0.0473], ["As", 0.6159, 0.876, 0.0494], ["As", 0.8693, 0.6294, 0.0442], ["In", 0.0187, 0.2225, 0.0117], ["In", 0.2491, 0.0283, 0.9977], ["In", 0.9815, 0.7671, 0.9958], ["In", 0.1996, 0.5211, 0.9959], ["In", 0.5212, 0.2369, 0.9911], ["In", 0.7111, 0.0045, 0.992], ["In", 0.5077, 0.7181, 0.0134], ["In", 0.743, 0.509, 0.9915], ["O", 0.7581, 0.1817, 0.6011], ["O", 0.8245, 0.0597, 0.6594], ["Ti", 0.9416, 0.2651, 0.5798], ["O", 0.84, 0.899, 0.9744], ["O", 0.6145, 0.6177, 0.9749], ["Ti", 0.9295, 0.4991, 0.7835], ["Ti", 0.4804, 0.6858, 0.6099], ["Sc", 0.3157, 0.5188, 0.8978], ["O", 0.5311, 0.7786, 0.8848], ["O", 0.5785, 0.0891, 0.9586], ["O", 0.5849, 0.5837, 0.8017], ["Ti", 0.4371, 0.0835, 0.9225], ["Ti", 0.1663, 0.4219, 0.7219], ["Sc", 0.601, 0.1158, 0.5796], ["Ti", 0.9787, 0.007, 0.6688], ["O", 0.4931, 0.0146, 0.5487], ["O", 0.1076, 0.4985, 0.7675], ["Ti", 0.9553, 0.7735, 0.8316], ["O", 0.2372, 0.4278, 0.9422], ["O", 0.8928, 0.2842, 0.7009], ["Ti", 0.3189, 0.0577, 0.8398], ["O", 0.4091, 0.9732, 0.877], ["Ti", 0.9667, 0.7703, 0.735], ["O", 0.8982, 0.0663, 0.9197], ["O", 0.9876, 0.1371, 0.6105], ["O", 0.9574, 0.8796, 0.6958], ["Ti", 0.5726, 0.2609, 0.6993], ["Sc", 0.2337, 0.8712, 0.6415], ["O", 0.0725, 0.3342, 0.5816], ["O", 0.3604, 0.3594, 0.8759], ["Sc", 0.7481, 0.6958, 0.6732], ["O", 0.914, 0.5017, 0.7264], ["O", 0.1506, 0.3143, 0.8307], ["O", 0.1558, 0.1496, 0.5249], ["O", 0.596, 0.4292, 0.559], ["O", 0.2798, 0.7969, 0.6948], ["Ti", 0.6517, 0.4818, 0.7013], ["Ti", 0.3253, 0.2387, 0.7444], ["Ti", 0.9251, 0.2149, 0.9158], ["O", 0.9635, 0.9105, 0.8588], ["O", 0.9993, 0.0899, 0.717], ["Ti", 0.2207, 0.6858, 0.7219], ["O", 0.5847, 0.0336, 0.6375], ["Ti", 0.2826, 0.3619, 0.8238], ["O", 0.0606, 0.2414, 0.8952], ["O", 0.4458, 0.7312, 0.953], ["Ti", 0.1389, 0.7381, 0.9174], ["O", 0.2992, 0.3845, 0.7658], ["Ti", 0.1391, 0.6065, 0.8126], ["O", 0.3855, 0.3917, 0.6201], ["Ti", 0.9074, 0.4457, 0.6732], ["O", 0.8282, 0.7269, 0.6171], ["Ti", 0.9924, 0.2211, 0.7458], ["O", 0.0773, 0.6994, 0.8584], ["Ti", 0.7889, 0.2277, 0.6619], ["O", 0.6182, 0.5932, 0.4996], ["O", 0.0237, 0.5375, 0.5585], ["O", 0.3765, 0.9748, 0.9563], ["O", 0.3791, 0.2017, 0.9519], ["O", 0.882, 0.3401, 0.6249], ["O", 0.5067, 0.4282, 0.6935], ["O", 0.3038, 0.1457, 0.6995], ["Ti", 0.46, 0.3682, 0.5682], ["O", 0.25, 0.1977, 0.6105], ["O", 0.4819, 0.5244, 0.9001], ["O", 0.5631, 0.3308, 0.9363], ["O", 0.3704, 0.8559, 0.5149], ["O", 0.774, 0.524, 0.6671], ["O", 0.6833, 0.3369, 0.6663], ["O", 0.2034, 0.8631, 0.9272], ["Ti", 0.636, 0.4515, 0.8048], ["Ti", 0.8446, 0.0534, 0.5901], ["O", 0.4476, 0.0337, 0.7984], ["Ti", 0.4055, 0.9031, 0.5659], ["O", 0.0782, 0.6965, 0.7089], ["O", 0.0771, 0.9519, 0.5479], ["O", 0.2941, 0.3455, 0.6907], ["Ti", 0.6729, 0.7888, 0.865], ["O", 0.6305, 0.6553, 0.6155], ["Sc", 0.3676, 0.8347, 0.9141], ["O", 0.9216, 0.9293, 0.6108], ["O", 0.4716, 0.6005, 0.5651], ["O", 0.6503, 0.1372, 0.516], ["O", 0.8229, 0.4908, 0.9363], ["O", 0.8957, 0.1183, 0.5397], ["O", 0.6629, 0.4177, 0.8638], ["Ti", 0.6379, 0.5736, 0.5577], ["O", 0.1972, 0.995, 0.8215], ["O", 0.5301, 0.8319, 0.5943], ["O", 0.2622, 0.5447, 0.704], ["O", 0.7878, 0.5234, 0.8036], ["O", 0.4882, 0.215, 0.6582], ["O", 0.3812, 0.3799, 0.5166], ["O", 0.1165, 0.9845, 0.6437], ["Ti", 0.8827, 0.9176, 0.9181], ["O", 0.1281, 0.2746, 0.7378], ["O", 0.9394, 0.3435, 0.7826], ["O", 0.2219, 0.6948, 0.7814], ["O", 0.3341, 0.7622, 0.6004], ["Sc", 0.7045, 0.6831, 0.7781], ["O", 0.949, 0.7454, 0.5475], ["O", 0.8903, 0.3333, 0.5266], ["O", 0.7455, 0.8912, 0.8949], ["O", 0.9835, 0.7986, 0.9297], ["O", 0.9608, 0.5516, 0.6319], ["Ti", 0.5554, 0.6464, 0.9199], ["O", 0.6334, 0.8343, 0.8057], ["Ti", 0.0149, 0.8466, 0.5792], ["O", 0.2406, 0.5127, 0.8388], ["O", 0.1228, 0.7672, 0.6092], ["O", 0.642, 0.6246, 0.7181], ["Ti", 0.3362, 0.2336, 0.6522], ["O", 0.2838, 0.1332, 0.8875], ["O", 0.6681, 0.3984, 0.748], ["Ti", 0.3805, 0.4785, 0.6686], ["Ti", 0.525, 0.3575, 0.8846], ["Sc", 0.0389, 0.003, 0.8142], ["Sc", 0.2269, 0.253, 0.9266], ["O", 0.0759, 0.4249, 0.6725], ["Ti", 0.9995, 0.3122, 0.8384], ["Ti", 0.0803, 0.4669, 0.609], ["O", 0.2057, 0.6703, 0.5282], ["O", 0.477, 0.2299, 0.746], ["Ti", 0.2214, 0.6702, 0.5826], ["O", 0.7001, 0.7499, 0.5453], ["O", 0.9952, 0.8615, 0.7822], ["Ti", 0.5125, 0.1877, 0.8109], ["O", 0.9803, 0.4664, 0.8439], ["O", 0.6894, 0.6531, 0.891], ["O", 0.2737, 0.6794, 0.9003], ["O", 0.996, 0.1584, 0.8025], ["O", 0.9867, 0.6533, 0.7891], ["O", 0.8667, 0.2999, 0.8717], ["O", 0.9146, 0.2795, 0.9652], ["Ti", 0.6889, 0.8232, 0.5948], ["O", 0.4275, 0.613, 0.6565], ["O", 0.4858, 0.2311, 0.5725], ["O", 0.8117, 0.7396, 0.8303], ["O", 0.7252, 0.9648, 0.5763], ["O", 0.6824, 0.157, 0.7001], ["O", 0.3334, 0.2023, 0.8051], ["O", 0.8241, 0.7264, 0.7317], ["O", 0.637, 0.106, 0.8001], ["O", 0.118, 0.6559, 0.9687], ["O", 0.6023, 0.9609, 0.7288], ["Ti", 0.5815, 0.9723, 0.7844], ["Sc", 0.1555, 0.0825, 0.5879], ["Ti", 0.8972, 0.627, 0.5823], ["O", 0.5233, 0.3442, 0.8149], ["Ti", 0.6731, 0.9963, 0.6768], ["O", 0.2925, 0.9724, 0.5949], ["O", 0.6969, 0.8506, 0.6583], ["O", 0.2117, 0.5365, 0.6095], ["Sc", 0.8171, 0.4708, 0.878], ["O", 0.1548, 0.1634, 0.975], ["O", 0.5051, 0.1879, 0.8698], ["O", 0.7908, 0.5505, 0.5582]]}, "definitions": "The barrier for holes is the channel's valence edge less the insulator's, and that for electrons is the insulator's conduction edge less the channel's. By our own rule, the glass's valence edge passes over one filled level for every 20 anions, which in oxides usually puts it 0.2 to 0.7 eV under the highest, and with nitrogen can put it further. Its conduction edge passes over up to as many empty levels that are spread over fewer than ten atoms.", "run_times": ["r²SCAN and HSE06 on the channel's crystal in our DFT code (8 atoms): 52 s on 16 vCPUs (AMD EPYC).", "melt, quench and vibrations of the glass with PET-MAD, 6 runs (116 atoms): 2,890 to 3,212 s each on 4 vCPUs (AMD EPYC).", "r²SCAN relaxation of the glass in our DFT code, 6 runs (116 atoms): 188 to 432 s each on 16 vCPUs (AMD EPYC, Intel Xeon).", "levels of the glass in our DFT code, once with HSE06 and twice with dielectric-dependent PBE0, 6 runs (116 atoms): 326 to 582 s each on 16 vCPUs (AMD EPYC, Intel Xeon).", "melt and quench of the insulator on the channel with PET-MAD, 10 runs (245 atoms): 967 to 2,155 s each on 16 vCPUs (AMD EPYC).", "r²SCAN relaxation of the stack in our DFT code, 10 runs (245 atoms): 308 to 577 s each on 16 vCPUs (AMD EPYC, Intel Xeon)."]}